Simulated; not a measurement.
{"formula": "Ti3Fe4P4", "space_group": "Immm", "property": "plasma frequency and Fermi velocity", "method": {"name": "r²SCAN", "program": "The DFT code and BoltzTraP2 26.3.1", "known_error": "In our tests on 28 metals, its plasma frequencies missed the measured ones by 13% in the median and were mostly too high, most of all in the magnets Fe and FeSn, at 1.7 and 2.6 times the measured."}, "notes": ["BoltzTraP2 interpolated the bands from 1700 irreducible k-points. The sums over the Fermi surface are at 300 K, without spin–orbit coupling, averaged over magnetic domains. The plasma frequency is Drude's, unscreened. All electrons are taken to have one mean free path λ, which isn't calculated. Correlations that make electrons heavier are left out.", "These are the figures of the magnetic order that is given, and can change much with that order.", "The remaining notes are on the crystal's structure and ground state.", "r²SCAN puts the magnetic metals Cr, Fe and Co too low in energy beside many of their compounds, so one that has been made can seem unstable, most of all where that element is among its competing phases.", "r²SCAN can give a metal moments that are too large, or that the real one lacks, and can choose the wrong order."], "caution": "The crystal's structure or ground state is in some doubt; see the notes after the results.", "values": {"plasma_frequency_eV": 1.73, "rms_fermi_velocity_1e5_m_per_s": 1.55, "resistivity_times_mean_free_path_1e-16_ohm_m2": 27.5, "lowest_plasma_frequency_eV": 1.37, "highest_plasma_frequency_eV": 2.13, "resistivity_times_mean_free_path_along_best_axis_1e-16_ohm_m2": 19.9, "resistivity_times_mean_free_path_along_worst_axis_1e-16_ohm_m2": 37.7}, "structure": {"cell": {"a": 3.571, "b": 6.338, "c": 11.825}, "sites": [["Ti", "2a", 0, 0, 0], ["Ti", "4j", 0.5, 0, 0.3823], ["Fe", "8l", 0, 0.3028, 0.3245], ["P", "4h", 0, 0.206, 0.5], ["P", "4i", 0, 0, 0.2211]], "relaxed_in": "r²SCAN", "starting_structure": "a calculated one from the Alexandria database"}, "ground_state": {"method": "r²SCAN", "program": "dft", "energy_above_hull_meV_per_atom": 80, "magnetic_order": "antiferromagnetic"}, "notes_on_the_results": {"notes": ["The plasma frequency is 2.13 eV along a, 1.62 along c and 1.37 along b, with a root mean square of 1.73. On their own k-mesh, these sums have 0.58 states per eV and atom at the Fermi level.", "The resistivity times λ is 19.9 × 10⁻¹⁶ Ω m² along a, 31.2 along c and 37.7 along b, with a harmonic mean of 27.5.", "The remaining notes are on the crystal's structure and ground state.", "In its magnetic order, a distortion strains the crystal by up to 0.3% and shifts atoms by up to 0.01 Å, which is averaged out in the structure that is given."]}, "run_times": {"this_property": ["r²SCAN single point with band energies, 11 runs (22 atoms, 360 k-points, spin-polarised): from 53 s (bands at 88 k-points) to 2.1 min (bands at 320 k-points) on 16 vCPUs (AMD EPYC), summing to 17 min.", "BoltzTraP2, band interpolation and Boltzmann transport, 4 runs (22 atoms): from 6 s (18 bands, 88 irreducible k-points) to 20 s (20 bands, 1,700 irreducible k-points) on 4 vCPUs (AMD EPYC), summing to 40 s.", "Together these used 4.6 vCPU-hours."]}}